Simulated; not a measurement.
{"formula": "C11H22N2S4", "space_group": "P2_1", "property": "effective masses", "method": {"name": "r²SCAN+rVV10 without spin–orbit coupling or phonons, as the bare bands' conductivity masses, averaged over each edge's carriers at 300 K", "program": "The DFT code and BoltzTraP2 26.3.1"}, "notes": ["A carrier's mass is the harmonic mean over directions.", "The distance to the next band is the least at one k-point, among the states within 0.1 eV of the edge.", "A density-of-states mass gives the effective density of states at 300 K, and can lie under the conductivity mass where a band isn't parabolic.", "Values are capped at 50 mₑ. A heavier mass is only rough, and the interpolation's noise can make it far too light.", "Coordinates of k are in the reciprocal axes of the conventional cell.", "The remaining notes are on the crystal's structure and ground state.", "In a crystal of molecules, the gap in r²SCAN+rVV10 was typically 35 to 45% narrower than by G₀W₀ in our tests."], "values": {"electron_mass_mₑ": 3.5, "electron_masses_by_direction_mₑ": {"along b": 1.8, "at 11° from [101]": 4.5, "at 21° from [10−1]": 14}, "electron_density_of_states_mass_mₑ": 3.4, "effective_density_of_conduction_states_at_300_K_per_cm3": 1.6e+20, "conduction_bottom_at": "zone-boundary point k = (0.5, 0, −0.5)", "distance_to_the_next_conduction_band_eV": 0.02, "hole_mass_mₑ": 18, "hole_masses_by_direction_mₑ": {"along c": 8.1, "along b": 24, "normal to the bc plane": "over 50"}, "hole_density_of_states_mass_mₑ": 13, "effective_density_of_valence_states_at_300_K_per_cm3": 1.1e+21, "valence_top_at": "zone-boundary point k = (0, 0, 0.5)", "distance_to_the_next_valence_band_eV": 0.0}, "structure": {"cell": {"a": 9.356, "b": 7.345, "c": 11.011, "beta": 99.22}, "sites": [["C", "2a", 0.0492, 0, 0.0693], ["C", "2a", 0.092, 0.7245, 0.5655], ["C", "2a", 0.1688, 0.8351, 0.3446], ["C", "2a", 0.1954, 0.943, 0.1396], ["C", "2a", 0.2465, 0.153, 0.3167], ["C", "2a", 0.2662, 0.57, 0.7654], ["C", "2a", 0.3306, 0.2429, 0.7765], ["C", "2a", 0.3385, 0.4214, 0.0496], ["C", "2a", 0.4092, 0.1759, 0.352], ["C", "2a", 0.4251, 0.4519, 0.946], ["C", "2a", 0.4514, 0.2033, 0.703], ["H", "2a", 0.0025, 0.6877, 0.4937], ["H", "2a", 0.0354, 0.4128, 0.9048], ["H", "2a", 0.0233, 0.1411, 0.0886], ["H", "2a", 0.0485, 0.987, 0.9703], ["H", "2a", 0.0547, 0.7898, 0.6437], ["H", "2a", 0.1923, 0.1853, 0.3945], ["H", "2a", 0.2157, 0.7999, 0.1229], ["H", "2a", 0.2043, 0.2474, 0.2429], ["H", "2a", 0.2239, 0.218, 0.7224], ["H", "2a", 0.2573, 0.5276, 0.0507], ["H", "2a", 0.2831, 0.023, 0.1117], ["H", "2a", 0.2821, 0.2908, 0.0382], ["H", "2a", 0.3388, 0.1521, 0.856], ["H", "2a", 0.4105, 0.4203, 0.1379], ["H", "2a", 0.4331, 0.3157, 0.3824], ["H", "2a", 0.4533, 0.0848, 0.4269], ["H", "2a", 0.445, 0.061, 0.6744], ["H", "2a", 0.4417, 0.2885, 0.621], ["H", "2a", 0.4652, 0.1499, 0.2741], ["H", "2a", 0.4709, 0.5888, 0.9505], ["H", "2a", 0.4422, 0.7264, 0.2422], ["H", "2a", 0.5141, 0.3543, 0.9518], ["N", "2a", 0.2039, 0.9693, 0.2725], ["N", "2a", 0.3364, 0.4292, 0.825], ["S", "2a", 0.1056, 0.6317, 0.293], ["S", "2a", 0.1787, 0.5138, 0.615], ["S", "2a", 0.2003, 0.8922, 0.504], ["S", "2a", 0.2645, 0.7802, 0.8238]], "relaxed_in": "r²SCAN+rVV10", "starting_structure": "a measured one from the Crystallography Open Database"}, "ground_state": {"method": "r²SCAN+rVV10", "program": "dft", "energy_above_hull_meV_per_atom": 116, "magnetic_order": "none"}, "notes_on_the_results": {"notes": ["The valence band comes within 0.02 eV of its top at the zone-boundary point k = (0.5, 0, −0.5) too.", "Holes, whose edge lies at the zone-boundary point k = (0, 0, 0.5): 8.07 mₑ along c, 24.0 along b and 380 normal to the bc plane, with a harmonic mean of 17.8. Their band comes within 0.02 eV of that edge at the zone-boundary point k = (0.5, 0, −0.5), where the gap counts as direct. Their density-of-states mass, with all bands and valleys, is 12.6 mₑ. At the edge's own wavevector, the next band lies 0.05 eV lower. Among the states within 0.1 eV of the edge, that vertical distance falls to zero.", "The remaining notes are on the crystal's structure and ground state.", "Its volume ends 7% smaller than in the measured structure from which it began. The calculation leaves out thermal and zero-point expansion."], "on_the_method": {"known_error": "We have no test on crystals of molecules or on bands as narrow as its electrons' and holes', whose masses depend strongly on the functional, and whose real carriers often hop as small polarons."}}, "run_times": {"this_property": ["r²SCAN+rVV10 single point with band energies, 5 runs (78 atoms, 18 k-points): from 20 s (bands at 28 k-points) to 3.6 min (bands at 320 k-points) on 16 vCPUs, summing to 8.8 min.", "BoltzTraP2, band interpolation and Boltzmann transport (78 atoms, 9 bands, 294 irreducible k-points): 5 s on 4 vCPUs (Intel Xeon).", "Together these used 2.3 vCPU-hours."]}}